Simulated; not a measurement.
{"material": "amorphous Ge₂₅Se₄₈Te₂₇", "nominal_atomic_percent": {"Ge": 25.0, "Se": 48.0, "Te": 27.0}, "how_its_cells_were_made": "A learned potential (a NEP) cooled 6 melts of about 100 atoms (starting temperature 1200 K) at 0.7 K/ps, under 0.3 GPa, and another, PET-MAD, annealed them. VASP, in r²SCAN+rVV10 without spin, then relaxed each glass's atoms and volume at 0 K. The melts were cooled under a load, which was chosen to bring six trial glasses near their measured densities. So fast a quench leaves more disorder than a real glass has, and the composition may really crystallise or unmix.", "cell": "Number 2 of 6. One cell's values scatter about the glass's.", "atoms_in_the_cell": {"Ge": 25, "Se": 48, "Te": 27}, "structure": {"method": "A learned potential's quench, last relaxed in r²SCAN+rVV10 by our DFT code.", "cubic_cell_side_angstrom": 14.947, "positions_angstrom": {"Ge": [[1.51, 13.33, 5.02], [14.52, 8.41, 9.11], [1.98, 6.74, 6.95], [13.22, 0.89, 9.75], [7.01, 7.12, 0.56], [6.26, 5.37, 12.99], [1.5, 12.4, 14.28], [14.07, 2.94, 12.61], [14.21, 13.51, 7.96], [14.64, 12.79, 2.2], [7.48, 13.7, 14.04], [7.12, 2.02, 12.52], [6.85, 8.44, 3.88], [8.81, 5.63, 3.38], [7.72, 13.44, 5.3], [9.27, 8.79, 4.55], [1.24, 6.07, 3.2], [14.23, 6.7, 12.41], [12.65, 10.77, 9.36], [7.04, 10.35, 7.02], [9.82, 12.26, 3.4], [4.51, 0.15, 5.49], [0.75, 4.74, 0.21], [3.78, 10.93, 12.97], [13.67, 4.78, 1.69]], "Se": [[10.23, 2.6, 7.08], [1.19, 6.63, 13.79], [14.54, 2.83, 10.27], [0.53, 11.45, 3.98], [0.38, 6.51, 10.28], [10.83, 10.1, 3.27], [5.88, 5.03, 0.39], [6.82, 12.7, 7.35], [9.24, 6.88, 1.37], [13.65, 11.13, 0.79], [13.41, 0.74, 7.37], [1.4, 14.0, 1.08], [14.89, 10.49, 10.19], [9.28, 9.7, 6.76], [8.92, 3.28, 3.14], [6.64, 12.98, 11.9], [14.52, 4.55, 3.93], [7.47, 11.92, 3.49], [6.53, 9.69, 9.23], [13.08, 8.76, 12.7], [6.74, 0.61, 4.85], [1.5, 12.95, 7.36], [8.1, 4.16, 12.13], [5.6, 13.59, 0.58], [0.58, 8.62, 6.98], [2.59, 10.41, 0.03], [14.17, 12.07, 13.65], [10.07, 13.65, 5.33], [3.8, 7.46, 8.32], [10.31, 6.67, 4.89], [2.6, 4.86, 1.65], [12.27, 2.92, 1.27], [1.07, 2.73, 13.92], [3.43, 2.03, 4.46], [8.56, 0.9, 14.05], [3.94, 3.45, 6.28], [6.18, 10.9, 12.99], [3.8, 13.14, 4.4], [6.96, 7.66, 13.18], [5.45, 9.6, 5.42], [0.65, 4.83, 7.19], [6.07, 9.0, 1.69], [12.76, 4.9, 13.06], [14.36, 13.82, 10.32], [2.89, 13.09, 12.5], [12.17, 8.51, 8.82], [12.71, 11.86, 7.24], [13.26, 14.38, 3.33]], "Te": [[5.29, 1.1, 0.98], [11.29, 2.62, 3.62], [5.17, 5.45, 9.01], [3.15, 9.21, 11.14], [9.35, 11.96, 14.59], [3.08, 7.1, 4.63], [9.52, 6.22, 9.01], [10.96, 11.76, 11.09], [4.02, 0.2, 8.12], [12.26, 4.16, 7.03], [12.83, 0.76, 13.24], [9.43, 9.54, 11.26], [10.72, 8.09, 13.31], [4.63, 2.03, 13.43], [0.11, 8.2, 2.25], [4.15, 4.86, 11.5], [6.35, 5.89, 4.13], [6.21, 1.98, 8.47], [12.62, 7.14, 1.49], [11.05, 0.98, 11.19], [2.17, 2.72, 7.95], [0.44, 0.65, 4.19], [4.28, 10.94, 9.37], [7.64, 0.63, 10.37], [11.77, 4.82, 9.66], [8.29, 4.23, 7.49], [10.56, 13.68, 1.38]]}}, "density": {"method": "The volume that VASP's r²SCAN+rVV10 gave after the learned potential's quench.", "known_error": "It was about 4% under the measured density in 32 chalcogenide glasses and films.", "g_per_cm3": 4.5}, "thermal_conductivity": {"method": "Calculated by the harmonic theory of Allen and Feldman, in r²SCAN+rVV10 without spin, by our plane-wave PAW DFT code. That relaxed the cell's atoms again at its volume, to 0.003 eV/Å, and found its force constants by perturbation theory, at 300 eV and Γ. They were interpolated to 4×4×4 wavevectors, with the long-ranged forces of the Born charges. A mode's diffusivity sums its couplings to the others by the heat flux, and we gave that sum's delta function a Gaussian's standard deviation of 0.35 meV, which is four spacings of the lower half of the modes. The modes have Bose–Einstein statistics, and the structure is frozen at every temperature. Anharmonicity, the long free paths of sound waves, any electrons' heat and a film's interfaces are left out.", "known_error": "It usually reads low, and it failed its check on changes. For about 35 chalcogenide glasses and films at room temperature, it gave a median of about 0.75 of the measured value, and 0.6 to 1.15 for eight in ten. Most bulk selenides read about 0.7, as did Ge₂Sb₂Te₅, the best-measured film, while one laboratory's films and two Te-rich glasses mostly read high. It followed the changes among bulk Ge–Ga–Se glasses, but among like tellurides it did worse than assuming none. Other temperatures are unchecked, and many such glasses soften or crystallise below 600 K.", "at_300_k_w_per_m_k": 0.112, "along_x_y_and_z_at_300_k_w_per_m_k": [0.0997, 0.114, 0.121], "by_temperature_w_per_m_k": {"100 K": 0.102, "150 K": 0.107, "200 K": 0.11, "250 K": 0.111, "300 K": 0.112, "400 K": 0.112, "500 K": 0.113, "600 K": 0.113}}, "dielectric_response": {"method": "Perturbation theory in r²SCAN+rVV10 by our DFT code, on one shifted k-point, with the ions' part from the harmonic modes at Γ. One soft mode can dominate that part in a cell.", "known_error": "These weren't checked against measurements, and defect levels in a quenched cell's gap can inflate them. In 99 chalcogenide cells the electronic constant was a median 6% above that of a method in VASP, and the static one 9%. In this cell, the program warned that the k-points may be too few for this response.", "electronic_dielectric_constant": 7.42, "static_dielectric_constant": 10.1, "mean_born_charges_e": {"Ge": 2.24, "Se": -1.16, "Te": -0.01}}, "run_times": ["r²SCAN+rVV10 relaxation, perturbation theory with a field and Allen–Feldman sums in our DFT code (100 atoms): 2,541 s on 16 vCPUs (AMD EPYC)."]}